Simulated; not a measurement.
{"film": "ScSi", "face": "ScSi(010)", "precursor": "Sc(Me-amd)3", "co_reactants": ["SiH4", "H2"], "abbreviations": {"HMe-amd": "N,N'-dimethylacetamidine, C4H10N2", "Me-amd": "N,N'-dimethylacetamidinate, C4H9N2"}, "about": "A calculated cycle of thermal atomic layer deposition (ALD), in growth on one face of the film itself, so it says nothing of nucleation on another material. Its values are calculated, and use a measurement only where they say so. The precursor and the process may never have been tried, and volatility wasn't calculated. * marks an adsorbed species, (g) a gas and (s) a solid. Formulas show which atoms are joined, and no multiple bonds.", "caveat": "In rev-vdW-DF2's tests of this slab with Cl, CO and an adatom, a finer k-mesh than the energies' moved an energy of adsorption by up to 0.01 eV (0.6%), a wider cell (where the site was the same) by 0.007 eV (0.3%), and more held layers by 0.02 eV (1.1%), where the percentages are of those energies' mean size. Its low work function can bring the program's warning of density in the vacuum, but 7.5 Å more vacuum moved the energies of HN(CH₃)₂, CH₃ and Br by at most 0.001 eV (0.1% of their binding).", "series": ["Thermal ALD on ScSi(010) with SiH4 and then H2, in which the metal's precursor changes", "Thermal ALD on ScSi(010) from Sc(Me-amd)3, in which the co-reactant changes", "Thermal ALD from Sc(Me-amd)3 and SiH4 and then H2, in which the film or its face changes"], "conditions": "Sc(Me-amd)3 at 10 Pa for 2 s, then SiH4 at 100 Pa for 10 s, then H2 at 100 Pa for 10 s, each followed by 5 s in vacuum.", "method": {"slab": "The slab was cut from the crystal at rev-vdW-DF2's lattice (a = 3.975, b = 9.870, c = 3.658 Å), and is 7.6 Å thick, with its lowest 50% of atoms held and Sc and Si outermost. In rev-vdW-DF2 it had the lowest surface energy of 26 endings of 9 low-index faces that aren't polar, each in its smallest cell, at chemical potentials midway between those of the film's equilibria with its two neighbouring solids.", "dft": "Plane-wave PAW DFT in our DFT code. Each adsorbed fragment and each step was calculated alone on a slab about 11 to 14 Å wide. Learned potentials proposed poses and paths, and rev-vdW-DF2 gave the structures and the adsorbates' harmonic vibrations. r²SCAN+rVV10, optB88-vdW and RPBE are single points on those. optB88-vdW is close kin to rev-vdW-DF2, so their agreement shows little. RPBE has no dispersion, and can leave a molecule unbound on those structures, which acts as a false barrier to its landing, so its kinetics means little for bulky precursors.", "network": "The steps were listed by rule: the loss of each ligand, the scissions of small fragments, chosen transfers of H and of ligands, and the ways to volatile products. A step outside that list may be faster. A metal complex or silane that any of our cycles doses is taken only in the pose in which it lands, even where a step makes it on the face. Some have a form that is lower by 0.2 to about 2 eV, so such a step can be far too slow. A larger ligand breaks down only by the one or two routes that a rough search with the learned potential PET-MAD found easiest, and takes H in one order. That choice matters: for one Ru precursor, adding other cycles' carbon fragments cut the growth 7 to 600 times, and the precursor's own deposition thousands of times.", "rates": "Harmonic transition-state theory, on the adsorbates' own modes less a saddle's lowest, with those under 50 cm⁻¹ raised to that, and ideal gases with their full entropy. There's no tunnelling, and equivalent paths count once. Diffusion and a molecule's landing in its adsorbed state are assumed to have no barrier. An atom joins or leaves a solid, with no barrier, as a bare adatom. On a flat face a lone one usually lies well above the solid, so the last ligand may leave more easily at a real step or island. A metal atom can also do so with one of the face's O, as at a kink, and in a further run with one halogen. Either can give etching, which may or may not be real. Where DFT's layers of a compound film's own elements, or of Al or Zn, gather into islands, atoms also pass straight between those and the solids, which can speed etching as well as growth, though a step's values are a lone adatom's. Other atoms first have to leave theirs.", "simulation": "Our own mean-field rate equations, with 15 sites a nm² and nothing fitted to measurements, ran from the clean face for up to 100 cycles. Residues can go on building up for thousands, so even a growth that isn't marked as still changing may later fall, or stop. By-products never return, one with a metal, Si or B but no C or H leaves no faster than its vapour pressure in that functional allows (where it isn't also a reactant, and the calculated solids and 100 Pa of O2 can make it up; RPBE's is often many powers of ten above the others', and can give false etching), and the face keeps its structure. In a cycle, residues stay on top and block the face, and a solid that their chemical potentials favour is only noted. The precursor was also run by itself, on the steps that all its cycles on this face share, and once more with its metal's carbides, nitrides, oxides and phosphides free to grow and one atomic layer of the film within reach. Any carbon of its own can also become graphite, with no barrier, in a third such run, and in no other. In those three its own O, and its N except on a nitride, are crowded as its other fragments are. No other solid has a surface of its own, so the model can miss the growth of an oxide that ends a real window. The cycles ended sooner only where they repeated exactly, or were very slow to integrate. Any others are marked as still changing if their deposit varied by over 5% plus 0.005 atoms a nm² in the last 30, unless they swing. A swing's mean can depend on the time steps. The metal and each calculated compound of the film's two elements can grow, with no barrier to nucleation or to mixing, though a bare metal atom reaches a compound only through its pure solid, and one atomic layer of the earlier film can react in each cycle, or in the whole of a reactant's run by itself. Many windows rest on that depth. Si or B that nothing takes up stays adsorbed, so its dose limits itself by assumption. Bare foreign adatoms that are under 1e-20 a site name no solid, unless the face also holds islands of them, or bare carbon chains.", "crowding": "A fragment's binding weakens as in DFT's layers of it, or of one with the same two or more atoms other than H, and steeply beyond the densest, which a small cell can make too sharp for a large ligand. Any other, and NH3, is raised by the layer's spreading pressure times its van der Waals footprint, and if it's volatile by at most its binding. Any attraction in DFT's layers is left out, unless single atoms gather into islands. A gas with a calculated vapour pressure counts as volatile above 1e-4 Pa, a sharp switch that can itself start or stop the growth. Only this cycle's own layers lend their curves, so another cycle on this face may crowd the same fragment differently. A molecule that may lie on top of the layer takes almost no room, so one that evaporates slowly can pile up past a layer. A metal complex's saddle is raised as its reactants are, and any other by the mean of its two sides. There are no hydrogen bonds between unlike species, so NH3 and H2O are hindered too much. In 5678 of our rev-vdW-DF2 calculations of a fragment or a saddle in a layer of another, made after this rule was chosen, the mean rise was 0.52 eV, and 0.80 eV by this rule, whose mean error was 0.50 eV (77% of the rises' mean size). 40% of those layers were of O, CO, Cl or F, and 75% on pure metals. A full layer can jam, since a step's products need their whole size in it, which can give a false lack of growth. Growth can be very sensitive to those sizes: making one residue 7% smaller cut one cycle's a hundredfold, and giving fragments that differ only in H their own sizes, in place of one, moved some onsets by over 200 K, in several functionals alike. The model also assumes that H crowds only H, that bare metal atoms crowd only each other, that a co-reactant's own O, N, halogen, Si, B, Al or Zn species crowd only each other (but for O beside a halide or oxide precursor), and that all the rest crowd each other. In DFT's layers those groups do crowd each other. The assumption stands in for a real layer's defects and for reactions on top of it, so the groups' amounts can add up to more than a real face holds. One further run has a single group. Where a layer was calculated in two cells, and its lone fragment binds more strongly in the wider one than in the narrower, that gain is left out, as is any smaller repulsion."}, "checks_against_measurements": ["This model missed our pass mark against published processes (70% of each outcome right, and temperatures within 50 K, better than guessing their median and 75% in order). So did an earlier version, whose cases guided its changes. It ran at its own doses, on flat faces, and is fitted to no case, but wasn't built blind to any. Growth counted, self-limited or not, at any temperature that the paper tried, unless one foreign solid stayed favoured. The figures are rev-vdW-DF2's. Its new cases are too few for a pass. Of 6 processes that grew the metal, it grew it in 3, but all of those are just old cases with one more dose. In 6 that grew an oxide or a nitride, it grew no metal, but nothing else either. For 7 precursors, its temperatures of decomposition were a mean 219 K from the published ones (42% of the absolute temperature; +162 K with its sign), or 120 K (23%; +40 K) if their carbon can become graphite, against 85 K for guessing their median. Many of the published ones are only upper bounds, and one is disputed. On the old cases, which are no test of the changes, it grew the metal in 19 of the 24 that did (RPBE in 4, and rev-vdW-DF2 in 2 if every adsorbate crowds every other), and wrongly in 3 of the 11 that didn't. It was off by 78 K (16%; +58 K) in 18 lowest reported temperatures of growth, against 47 K for guessing, and by 267 K (50%; +255 K) in 8 of decomposition, or 126 K (24%; +37 K) with graphite, against 86 K. Temperatures outside 50 to 650 °C count as those ends, and without graphite 9 of the 15 precursors didn't decompose below 650 °C. Most of the processes that grew the metal burn the ligands of Ru, Rh or Ir, and none confirms the model's growth from a chloride, or of a silicide or an aluminide.", "The model also missed our pass mark on published processes for Co, Cu, Ni, Pt, W and four nitrides, with no silicide or aluminide among them. They were listed beforehand, but the model was then changed after runs on closely related cycles, and a few weren't calculated. In rev-vdW-DF2 it grew the metal in 13 of 15 that did (7 if every adsorbate crowds every other, and 4 in RPBE), though two of those were only a Cu precursor's own decomposition. The count stayed at 13 until more of nitrogen's steps were added, which made it 14, but that came after these results had been seen, so the gain is no test. It grew the metal in just 2 of 12 more that had been set aside as poorer tests. It grew a conducting nitride in 2 of 10 that did, and only from 450 °C. Of 28 that gave an oxide, another nitride or nothing, it wrongly grew the conductor in 11 (4 with that crowding), and nothing in 14. With O₂ or O₃ as the only co-reactant, all 12 processes of Co, Cu, Ni and W really gave oxides, but it gave the metal in 7. It was off by a mean 122 K (23% of the absolute temperature; +89 K with its sign) in 11 lowest reported temperatures of growth, most of all on the nitrides, against 79 K for guessing their median. In 11 temperatures of decomposition, many only bounds and none on Cu or Ni, it was off by 264 K (51%; +264 K), or 135 K (26%; +84 K) with graphite, against 66 K. Those figures count as 650 °C the 2 that didn't grow below that, and the 7 that didn't decompose (1 with graphite).", "Against the tabulated enthalpies of 26 whole reactions of 12 precursors (halides, carbonyls and RuO₄), for each molecule of precursor, the mean absolute error was 1.57 eV (47% of the mean size) in rev-vdW-DF2, 1.59 (47%) in r²SCAN+rVV10, 1.94 (57%) in optB88-vdW and 1.76 (52%) in RPBE. Every one was too far uphill in every method, so the methods' spread doesn't show this error. VASP repeated three of them in all but RPBE, and was a further 0.05 to 0.36 eV uphill (2% to 13% of the error). In rev-vdW-DF2, 93 differences between them of over 0.3 eV (5.1 on average) were 15% off, and 95% had the right sign. So rev-vdW-DF2 missed our pass mark (0.5 eV and 15%). For 3 that burn two precursors' ligands, the mean absolute error was 5.53 eV (8.9% of the mean size) in rev-vdW-DF2, 4.46 (7.1%) in r²SCAN+rVV10, 5.67 (9.1%) in optB88-vdW and 4.88 (7.8%) in RPBE. So rev-vdW-DF2 missed our pass mark (the same).", "Against 15 barriers of small molecules on Ru, Rh, Ir and NiAl, derived from measurements (three are those of functionals that match molecular beams, one of them RPBE), the mean absolute error was 0.41 eV (46% of the mean size) in rev-vdW-DF2, 0.50 (55%) in r²SCAN+rVV10, 0.35 (39%) in optB88-vdW and 0.16 (18%) in RPBE. On average rev-vdW-DF2 put the 7 from the gas 0.56 eV (77%) too low, the 5 splittings on the surface 0.29 eV (31%) too low and the 3 recombinations 0.28 eV (22%) too high. In rev-vdW-DF2, 29 differences between them of over 0.2 eV (0.87 on average) were 58% off, and 86% had the right sign. So rev-vdW-DF2 missed our pass mark (0.2 eV and 25%, with differences under 50% off and 85% right in sign). RPBE met it. Trends between faces are barely tested. No measured case had a halogen, a precursor or a large ligand, or was on Mo or a silicide.", "Against 9 binding energies of H, O and small molecules on Ru, Rh and Ir, derived from measurements, the mean absolute error was 0.33 eV (29% of the mean size) in rev-vdW-DF2, 0.49 (43%) in r²SCAN+rVV10, 0.33 (29%) in optB88-vdW and 0.29 (25%) in RPBE. In rev-vdW-DF2, all of them were too strong. RPBE's error is mostly that of NH₃ and two alkanes, which it binds too weakly or not at all. In rev-vdW-DF2, 7 differences between them of over 0.2 eV (0.61 on average) were 25% off, and 100% had the right sign. So rev-vdW-DF2 missed our pass mark (0.2 eV and 25%, with differences under 50% off and 85% right in sign). Trends between faces are barely tested. No measured case had a halogen, a precursor or a large ligand, or was on Mo or a compound."], "this_network": {"fragments": 58, "steps": {"with a saddle": 90, "with no saddle on their lowest proposed path": 2}, "layers": 16}, "how_steps_are_given": "Each functional's list is the reaction energy and the barrier (electronic, in eV), and log10 of the rate constant per second at 200, 300 and 400 °C. All are for the bare face, and count from reactants that lie apart, so crowding changes them. A rate is the constant times each reactant's coverage, and a landing's is for one site at its dose's pressure. The bonds and the prefactor are rev-vdW-DF2's, and the prefactor goes with the electronic barrier at 300 °C. The lists of fastest steps rank only scissions, chosen transfers and desorption, and not additions or most other reverse steps, which may be faster.", "cycle": {"simulation": "rev-vdW-DF2's at 450 °C", "outcome": "self-limited growth, with solid SiC favoured", "its last cycle's balance for each Sc atom, to two figures, without traces but with side reactions, which an endless supply of gas can make huge": "Sc(Me-amd)3(g) + SiH4(g) → ScSi(s) + 0.26 C2H4(g) + 3.8 C2H2(g) + 3.5 HCN(g) + 8.7 H2(g) + 1.3 N2(g) + 0.35 CH4(g)", "route": "One closed route along that cycle's net flows, for one unit of ScSi. Others run beside it, so its net reaction needn't be the balance. On balance this route takes up no H2.", "net": {"reaction": "Sc(Me-amd)3(g) + SiH4(g) → ScSi(s) + 3 C2H2(g) + 6 HCN(g) + 19/2 H2(g)", "electronic energy, and free energy at 200, 300 and 400 °C with each gas at 1 bar, in eV": {"rev-vdW-DF2": [20.89, 7.56, 5.27, 2.97], "r²SCAN+rVV10": [22.7, 9.36, 7.08, 4.78], "optB88-vdW": [20.57, 7.24, 4.95, 2.65], "RPBE": [18.27, 4.93, 2.65, 0.35]}, "agreement": "The functionals agree on the sign at 300 °C, where they differ by up to 4.43 eV, or 89% of its mean size.", "by_other_methods": {"about": "Enthalpy at 298 K, partly from measurement. The gases and the solid's free atoms are in each method, in Gaussians, with rev-vdW-DF2's vibrations. The atoms condense by their elements' measured enthalpies of sublimation (CRC Handbook, 2000), and a compound forms from its elements in rev-vdW-DF2. It has no spin–orbit coupling, whose lowering of a heavy atom would put deposition further downhill. No rate or simulation uses it. Against the tabulated enthalpies of 12 reductions of gaseous halides and oxides by H₂, the mean absolute error was 0.46 eV (20% of the mean size) in ωB97M-V, 0.55 (23%) in ωB97M(2) and 0.35 (15%) in CCSD(T). So ωB97M-V missed our pass mark (0.5 eV and 15%). On the 26 reactions by which the slabs' methods were checked, the mean absolute error was 0.72 eV (21% of the mean size) in ωB97M-V, 0.85 (25%) in ωB97M(2) and 0.32 (9.4%) in CCSD(T). On the 3 that burn ligands, the mean absolute error was 1.68 eV (2.7% of the mean size) in ωB97M-V, 1.68 (2.7%) in ωB97M(2) and 0.32 (2.1%) in CCSD(T) (on the 1 that gave a value). No scored case had Rh or Ir.", "enthalpy_at_25_°C_eV": {"ωB97M-V": 18.04, "ωB97M(2)": 17.53}}}, "doses": [{"dose": "Sc(Me-amd)3", "sum": "Sc(Me-amd)3(g) + Si* → ScSi(s) + 6 HCN(g) + 21/2 H2(g) + 3 C2*", "steps": [{"step": "Sc(Me-amd)3(g) → Sc(Me-amd)3*", "rev-vdW-DF2": [-4.05, 0.0, 3.7, 3.6, 3.6], "r²SCAN+rVV10": [-4.23, 0.0, 3.7, 3.6, 3.6], "optB88-vdW": [-4.31, 0.0, 3.7, 3.6, 3.6], "RPBE": [-0.87, 0.0, 2.0, 0.5, -0.4]}, {"step": "Sc(Me-amd)3* → Sc(CH3NC(CH3)NCH2)(Me-amd)2* + H*", "rev-vdW-DF2": [0.03, 1.11, 3.8, 5.6, 6.8], "r²SCAN+rVV10": [0.01, 1.21, 2.7, 4.6, 6.0], "optB88-vdW": [-0.02, 1.13, 3.6, 5.4, 6.6], "RPBE": [0.03, 1.17, 3.2, 5.0, 6.3], "bonds_at_the_saddle": "C–H 1.72 Å", "log10_prefactor": 15.3}, {"step": "Sc(CH3NC(CH3)NCH2)(Me-amd)2* → Sc(Me-amd)2* + CH3NC(CH3)NCH2*", "rev-vdW-DF2": [-0.38, 0.78, 4.2, 5.5, 6.4], "r²SCAN+rVV10": [-0.25, 0.84, 3.6, 5.0, 6.0], "optB88-vdW": [-0.34, 0.73, 4.8, 6.0, 6.8], "RPBE": [-0.52, 0.88, 3.2, 4.6, 5.7], "bonds_at_the_saddle": "Sc–N 3.22 Å", "log10_prefactor": 12.4}, {"step": "Sc(Me-amd)2* → Sc(CH3NC(CH3)NCH2)(Me-amd)* + H*", "rev-vdW-DF2": [0.05, 0.97, 4.0, 5.5, 6.6], "r²SCAN+rVV10": [0.01, 1.01, 3.6, 5.2, 6.3], "optB88-vdW": [-0.01, 1.0, 3.7, 5.3, 6.4], "RPBE": [0.06, 1.08, 2.9, 4.5, 5.8], "bonds_at_the_saddle": "C–H 1.68 Å", "log10_prefactor": 14.0}, {"step": "Sc(CH3NC(CH3)NCH2)(Me-amd)* → Sc(Me-amd)* + CH3NC(CH3)NCH2*", "rev-vdW-DF2": [1.68, 2.13, -9.7, -5.8, -3.1], "r²SCAN+rVV10": [1.64, 2.12, -9.6, -5.8, -3.0], "optB88-vdW": [1.69, 2.1, -9.4, -5.6, -2.9], "RPBE": [1.36, 2.08, -9.1, -5.4, -2.7], "bonds_at_the_saddle": "Sc–N 3.59 Å", "log10_prefactor": 12.9}, {"step": "Sc(Me-amd)* → Sc(CH3NC(CH3)NCH2)* + H*", "rev-vdW-DF2": [0.11, 1.01, 3.6, 5.2, 6.3], "r²SCAN+rVV10": [0.11, 1.07, 2.9, 4.6, 5.8], "optB88-vdW": [0.07, 1.01, 3.6, 5.2, 6.3], "RPBE": [0.16, 1.1, 2.6, 4.4, 5.6], "bonds_at_the_saddle": "C–H 1.71 Å", "log10_prefactor": 14.1}, {"step": "Sc(CH3NC(CH3)NCH2)* → Sc* + CH3NC(CH3)NCH2*", "rev-vdW-DF2": [1.33, 1.63, -4.8, -1.7, 0.4], "r²SCAN+rVV10": [1.5, 1.83, -6.8, -3.5, -1.1], "optB88-vdW": [1.31, 1.59, -4.3, -1.4, 0.7], "RPBE": [1.13, 1.56, -4.0, -1.1, 0.9], "bonds_at_the_saddle": "Sc–N 4.23 Å", "log10_prefactor": 12.6}, {"step": "CH3NC(CH3)NCH2* → CH3NC(CH3)N* + CH2*", "times": "3", "rev-vdW-DF2": [-0.04, 1.3, 0.6, 2.9, 4.5], "r²SCAN+rVV10": [-0.09, 1.41, -0.6, 1.9, 3.7], "optB88-vdW": [-0.08, 1.22, 1.4, 3.6, 5.1], "RPBE": [-0.13, 1.29, 0.7, 3.0, 4.7], "bonds_at_the_saddle": "C–N 2.28 Å", "log10_prefactor": 14.3}, {"step": "CH3NC(CH3)N* → CH3CNCH3* + N*", "times": "3", "rev-vdW-DF2": [0.52, 1.04, 1.6, 3.4, 4.7], "r²SCAN+rVV10": [0.6, 1.09, 1.1, 3.0, 4.3], "optB88-vdW": [0.5, 1.04, 1.5, 3.3, 4.6], "RPBE": [0.79, 1.46, -2.9, -0.3, 1.5], "bonds_at_the_saddle": "C–N 1.95 Å", "log10_prefactor": 12.5}, {"step": "CH3CNCH3* → CH3NCCH2* + H*", "times": "3", "rev-vdW-DF2": [-0.31, 0.74, 5.6, 6.7, 7.4], "r²SCAN+rVV10": [-0.33, 0.8, 5.0, 6.1, 7.0], "optB88-vdW": [-0.32, 0.76, 5.4, 6.5, 7.3], "RPBE": [0.05, 1.14, 1.3, 3.1, 4.4], "bonds_at_the_saddle": "C–H 1.71 Å", "log10_prefactor": 13.1}, {"step": "CH3NCCH2* → CH3NCCH* + H*", "times": "3", "rev-vdW-DF2": [-0.14, 0.87, 5.5, 6.9, 7.8], "r²SCAN+rVV10": [-0.17, 0.9, 5.1, 6.6, 7.6], "optB88-vdW": [-0.21, 0.82, 6.0, 7.3, 8.2], "RPBE": [-0.19, 0.87, 5.4, 6.8, 7.8], "bonds_at_the_saddle": "C–H 1.86 Å", "log10_prefactor": 14.5}, {"step": "CH3NCCH* → CH3N* + CHC*", "times": "3", "rev-vdW-DF2": [0.88, 1.4, -0.9, 1.6, 3.3], "r²SCAN+rVV10": [0.93, 1.47, -1.7, 0.9, 2.8], "optB88-vdW": [0.81, 1.34, -0.3, 2.1, 3.7], "RPBE": [0.96, 1.49, -1.9, 0.7, 2.6], "bonds_at_the_saddle": "C–N 2.18 Å", "log10_prefactor": 13.8}, {"step": "CH3N* → CH2N* + H*", "times": "3", "rev-vdW-DF2": [-0.01, 0.71, 7.3, 8.3, 9.0], "r²SCAN+rVV10": [-0.01, 0.77, 6.7, 7.8, 8.6], "optB88-vdW": [-0.07, 0.71, 7.2, 8.3, 9.0], "RPBE": [-0.14, 0.65, 7.9, 8.8, 9.5], "bonds_at_the_saddle": "C–H 1.69 Å", "log10_prefactor": 14.5}, {"step": "CH2N* → HCN* + H*", "times": "3", "rev-vdW-DF2": [0.19, 0.78, 5.9, 7.1, 7.9], "r²SCAN+rVV10": [0.18, 0.86, 5.0, 6.4, 7.3], "optB88-vdW": [0.11, 0.78, 5.9, 7.1, 7.9], "RPBE": [0.17, 0.87, 4.9, 6.3, 7.2], "bonds_at_the_saddle": "C–H 1.60 Å", "log10_prefactor": 13.9}, {"step": "CHC* → C2* + H*", "times": "3", "rev-vdW-DF2": [-0.18, 0.83, 5.2, 6.5, 7.5], "r²SCAN+rVV10": [-0.22, 0.86, 4.8, 6.2, 7.2], "optB88-vdW": [-0.19, 0.89, 4.5, 6.0, 7.0], "RPBE": [-0.1, 0.98, 3.6, 5.2, 6.3], "bonds_at_the_saddle": "C–H 1.62 Å", "log10_prefactor": 13.8}, {"step": "CH2* → CH* + H*", "times": "3", "rev-vdW-DF2": [-0.17, 0.93, 4.3, 5.8, 6.9], "r²SCAN+rVV10": [-0.21, 1.01, 3.5, 5.1, 6.3], "optB88-vdW": [-0.22, 0.93, 4.3, 5.8, 6.9], "RPBE": [-0.18, 1.0, 3.5, 5.2, 6.3], "bonds_at_the_saddle": "C–H 1.65 Å", "log10_prefactor": 14.0}, {"step": "CH* → C* + H*", "times": "3", "rev-vdW-DF2": [0.51, 1.23, 0.9, 3.0, 4.5], "r²SCAN+rVV10": [0.59, 1.33, -0.1, 2.2, 3.8], "optB88-vdW": [0.5, 1.21, 1.2, 3.2, 4.7], "RPBE": [0.7, 1.29, 0.3, 2.5, 4.1], "bonds_at_the_saddle": "C–H 1.84 Å", "log10_prefactor": 13.8}, {"step": "C* + N* → CN*", "times": "3", "rev-vdW-DF2": [-0.91, 1.04, 2.2, 4.1, 5.5], "r²SCAN+rVV10": [-1.04, 1.02, 2.4, 4.3, 5.6], "optB88-vdW": [-0.96, 1.01, 2.5, 4.4, 5.7], "RPBE": [-1.39, 0.86, 4.1, 5.7, 6.8], "bonds_at_the_saddle": "C–N 2.06 Å", "log10_prefactor": 13.2}, {"step": "CN* + H* → HCN*", "times": "3", "rev-vdW-DF2": [0.59, 1.15, 0.8, 2.9, 4.3], "r²SCAN+rVV10": [0.69, 1.25, -0.4, 1.9, 3.5], "optB88-vdW": [0.64, 1.23, -0.2, 2.1, 3.7], "RPBE": [0.65, 1.23, -0.1, 2.1, 3.7], "bonds_at_the_saddle": "C–H 1.42 Å", "log10_prefactor": 13.0}, {"step": "HCN* → HCN(g)", "times": "6", "rev-vdW-DF2": [1.78, 1.78, -2.2, 1.1, 3.3], "r²SCAN+rVV10": [1.89, 1.89, -3.3, 0.1, 2.5], "optB88-vdW": [1.86, 1.86, -3.0, 0.3, 2.7], "RPBE": [1.28, 1.28, 3.1, 5.4, 7.0], "log10_prefactor": 16.7}, {"step": "2 H* → H2*", "times": "21/2", "rev-vdW-DF2": [0.55, 1.13, 2.1, 4.2, 5.7], "r²SCAN+rVV10": [0.62, 1.21, 1.3, 3.5, 5.1], "optB88-vdW": [0.6, 1.19, 1.5, 3.7, 5.2], "RPBE": [0.55, 1.19, 1.5, 3.7, 5.2], "bonds_at_the_saddle": "H–H 1.36 Å", "log10_prefactor": 14.1}, {"step": "H2* → H2(g)", "times": "21/2", "rev-vdW-DF2": [0.22, 0.22, 11.9, 12.1, 12.3], "r²SCAN+rVV10": [0.24, 0.24, 11.7, 11.9, 12.1], "optB88-vdW": [0.22, 0.22, 11.8, 12.1, 12.2], "RPBE": [0.05, 0.05, 13.0, 13.1, 13.1], "log10_prefactor": 14.0}, {"step": "Sc* → Sc(s)", "reaction_energy_eV": {"rev-vdW-DF2": -1.38, "r²SCAN+rVV10": -1.45, "optB88-vdW": -1.35, "RPBE": -1.39}}, {"step": "Sc(s) + Si* → ScSi(s)", "reaction_energy_eV": {"rev-vdW-DF2": -1.31, "r²SCAN+rVV10": -1.31, "optB88-vdW": -1.24, "RPBE": -1.1}}]}, {"dose": "SiH4", "sum": "SiH4(g) → 2 H2(g) + Si*", "steps": [{"step": "SiH4(g) → SiH4*", "rev-vdW-DF2": [-1.08, 0.0, 5.2, 5.1, 5.1], "r²SCAN+rVV10": [-1.17, 0.0, 5.2, 5.1, 5.1], "optB88-vdW": [-1.11, 0.0, 5.2, 5.1, 5.1], "RPBE": [-0.63, 0.0, 5.2, 5.1, 5.1]}, {"step": "SiH4* → SiH3* + H*", "rev-vdW-DF2": [-0.27, 0.28, 10.5, 11.0, 11.2], "r²SCAN+rVV10": [-0.27, 0.33, 10.0, 10.5, 10.8], "optB88-vdW": [-0.31, 0.3, 10.3, 10.7, 11.1], "RPBE": [-0.31, 0.31, 10.3, 10.7, 11.0], "bonds_at_the_saddle": "Si–H 2.06 Å", "log10_prefactor": 13.4}, {"step": "SiH3* → SiH2* + H*", "rev-vdW-DF2": [-0.17, 0.23, 10.7, 10.9, 11.1], "r²SCAN+rVV10": [-0.18, 0.24, 10.5, 10.8, 11.0], "optB88-vdW": [-0.1, 0.31, 9.8, 10.2, 10.5], "RPBE": [-0.03, 0.41, 8.7, 9.3, 9.7], "bonds_at_the_saddle": "Si–H 1.97 Å", "log10_prefactor": 12.9}, {"step": "SiH2* → SiH* + H*", "rev-vdW-DF2": [-0.46, 0.2, 11.2, 11.6, 11.8], "r²SCAN+rVV10": [-0.52, 0.22, 11.0, 11.4, 11.7], "optB88-vdW": [-0.5, 0.22, 11.1, 11.5, 11.7], "RPBE": [-0.5, 0.22, 11.0, 11.4, 11.7], "bonds_at_the_saddle": "Si–H 2.05 Å", "log10_prefactor": 13.3}, {"step": "SiH* → Si* + H*", "rev-vdW-DF2": [-0.17, 0.4, 9.0, 9.7, 10.2], "r²SCAN+rVV10": [-0.24, 0.42, 8.8, 9.5, 10.1], "optB88-vdW": [-0.21, 0.41, 8.9, 9.6, 10.1], "RPBE": [-0.25, 0.41, 8.9, 9.6, 10.2], "bonds_at_the_saddle": "Si–H 2.40 Å", "log10_prefactor": 13.2}, {"step": "2 H* → H2*", "times": "2", "values": "as above"}, {"step": "H2* → H2(g)", "times": "2", "values": "as above"}]}, {"dose": "H2", "sum": "3 H2(g) + 3 C2* → 3 C2H2(g)", "steps": [{"step": "H2(g) → H2*", "times": "3", "rev-vdW-DF2": [-0.22, 0.0, 5.8, 5.7, 5.7], "r²SCAN+rVV10": [-0.24, 0.0, 5.8, 5.7, 5.7], "optB88-vdW": [-0.22, 0.0, 5.8, 5.7, 5.7], "RPBE": [-0.05, 0.0, 5.1, 5.2, 5.3]}, {"step": "H2* → 2 H*", "times": "3", "rev-vdW-DF2": [-0.55, 0.59, 7.3, 8.2, 8.8], "r²SCAN+rVV10": [-0.62, 0.59, 7.3, 8.1, 8.7], "optB88-vdW": [-0.6, 0.59, 7.3, 8.1, 8.7], "RPBE": [-0.55, 0.64, 6.7, 7.7, 8.3], "bonds_at_the_saddle": "H–H 1.36 Å", "log10_prefactor": 13.3}, {"step": "C2* + H* → CHC*", "times": "3", "rev-vdW-DF2": [0.18, 1.01, 2.5, 4.3, 5.6], "r²SCAN+rVV10": [0.22, 1.09, 1.6, 3.6, 5.0], "optB88-vdW": [0.19, 1.08, 1.7, 3.7, 5.1], "RPBE": [0.1, 1.08, 1.7, 3.7, 5.1], "bonds_at_the_saddle": "C–H 1.62 Å", "log10_prefactor": 13.2}, {"step": "CHC* + H* → C2H2*", "times": "3", "rev-vdW-DF2": [-0.19, 0.78, 4.8, 6.2, 7.2], "r²SCAN+rVV10": [-0.16, 0.84, 4.1, 5.7, 6.8], "optB88-vdW": [-0.07, 0.82, 4.3, 5.8, 6.9], "RPBE": [-0.09, 0.85, 4.0, 5.5, 6.6], "bonds_at_the_saddle": "C–H 1.70 Å", "log10_prefactor": 13.0}, {"step": "C2H2* → C2H2(g)", "times": "3", "rev-vdW-DF2": [2.1, 2.1, -4.8, -1.0, 1.6], "r²SCAN+rVV10": [2.21, 2.21, -6.0, -2.0, 0.8], "optB88-vdW": [2.05, 2.05, -4.3, -0.6, 2.0], "RPBE": [1.4, 1.4, 2.6, 5.1, 6.9], "log10_prefactor": 17.4}]}]}, "competing_reactions": {"fastest_steps_of_each_reactant_and_ligand": {"Sc(Me-amd)3*": [{"step": "Sc(Me-amd)3* → Sc(CH3NC(CH3)NCH2)(Me-amd)2* + H*", "values": "as above"}, {"step": "Sc(Me-amd)3* → Sc(Me-amd)2* + Me-amd*", "note": "Its top is the highest of several saddles.", "rev-vdW-DF2": [-0.8, 0.88, 3.3, 4.8, 5.9], "r²SCAN+rVV10": [-0.72, 0.92, 2.9, 4.5, 5.6], "optB88-vdW": [-0.76, 0.85, 3.7, 5.1, 6.1], "RPBE": [-1.05, 0.87, 3.5, 4.9, 6.0], "bonds_at_the_saddle": "Sc–N 3.28 Å", "log10_prefactor": 12.6}, {"step": "Sc(Me-amd)3* + H* → Sc(Me-amd)2* + HMe-amd*", "note": "Its top is the highest of several saddles.", "rev-vdW-DF2": [0.46, 1.55, -3.4, -0.6, 1.4], "r²SCAN+rVV10": [0.64, 1.64, -4.4, -1.4, 0.8], "optB88-vdW": [0.56, 1.64, -4.4, -1.3, 0.8], "RPBE": [0.28, 1.62, -4.1, -1.1, 1.0], "bonds_at_the_saddle": "Sc–N 2.26 Å, N–H 1.37 Å", "log10_prefactor": 13.1}, {"step": "Sc(Me-amd)3* → Sc(Me-amd)3(g)", "rev-vdW-DF2": [4.05, 4.05, -19.2, -11.8, -6.7], "r²SCAN+rVV10": [4.23, 4.23, -21.1, -13.4, -8.0], "optB88-vdW": [4.31, 4.31, -21.9, -14.1, -8.6], "RPBE": [0.87, 0.87, 13.0, 13.1, 13.1], "log10_prefactor": 23.8}], "SiH4*": [{"step": "SiH4* → SiH3* + H*", "values": "as above"}, {"step": "SiH4* → SiH4(g)", "rev-vdW-DF2": [1.08, 1.08, 4.1, 6.0, 7.4], "r²SCAN+rVV10": [1.17, 1.17, 3.1, 5.2, 6.7], "optB88-vdW": [1.11, 1.11, 3.8, 5.8, 7.2], "RPBE": [0.63, 0.63, 8.9, 10.0, 10.8], "log10_prefactor": 15.6}], "H2*": [{"step": "H2* → H2(g)", "values": "as above"}, {"step": "H2* → 2 H*", "values": "as above"}], "Me-amd*": [{"step": "Me-amd* → CH3NC(CH3)NCH2* + H*", "rev-vdW-DF2": [0.45, 1.42, -0.4, 1.9, 3.6], "r²SCAN+rVV10": [0.49, 1.54, -1.6, 0.9, 2.7], "optB88-vdW": [0.4, 1.45, -0.7, 1.7, 3.4], "RPBE": [0.57, 1.53, -1.6, 0.9, 2.7], "bonds_at_the_saddle": "C–H 1.84 Å", "log10_prefactor": 14.4}, {"step": "Me-amd* → CH3CNCH3* + CH3N*", "rev-vdW-DF2": [0.76, 1.65, -4.0, -1.2, 0.8], "r²SCAN+rVV10": [0.86, 1.8, -5.7, -2.6, -0.3], "optB88-vdW": [0.73, 1.56, -3.2, -0.5, 1.5], "RPBE": [0.98, 2.02, -8.0, -4.5, -2.0], "bonds_at_the_saddle": "N–C 2.12 Å", "log10_prefactor": 13.3}]}, "the_precursor_alone": {"about": "One dose and purge of the precursor on the clean face at 400 °C, in rev-vdW-DF2's simulation.", "gases_given_off_less_taken_up_per_nm2": {"H2(g)": 4.3, "Sc(Me-amd)3(g)": -0.99, "HCN(g)": 0.64, "C2H2(g)": 0.068, "CH3NC(CH3)NCH2(g)": 0.02, "CH3NCCH2(g)": 0.012, "CH3CHNCH3(g)": 0.0064}, "left_on_each_nm2": {"C2*": 1.2, "N*": 1.1, "Sc(CH3NC(CH3)NCH2)(Me-amd)*": 0.98, "C*": 0.26, "CN*": 0.17, "CH3NCCH*": 0.06}, "one_of_its_routes": "Sc(Me-amd)3(g) → Sc(CH3NC(CH3)NCH2)(Me-amd)* + HCN(g) + 9/2 H2(g) + 3/2 C2* + N*", "steps": [{"step": "Sc(Me-amd)3(g) → Sc(Me-amd)3*", "values": "as above"}, {"step": "Sc(Me-amd)3* → Sc(CH3NC(CH3)NCH2)(Me-amd)2* + H*", "values": "as above"}, {"step": "Sc(CH3NC(CH3)NCH2)(Me-amd)2* → Sc(Me-amd)2* + CH3NC(CH3)NCH2*", "values": "as above"}, {"step": "Sc(Me-amd)2* → Sc(CH3NC(CH3)NCH2)(Me-amd)* + H*", "values": "as above"}, {"step": "CH3NC(CH3)NCH2* → CH3NC(CH3)N* + CH2*", "values": "as above"}, {"step": "CH3NC(CH3)N* → CH3CNCH3* + N*", "values": "as above"}, {"step": "CH3CNCH3* → CH3NCCH2* + H*", "values": "as above"}, {"step": "CH3NCCH2* → CH3NCCH* + H*", "values": "as above"}, {"step": "CH3NCCH* → CH3N* + CHC*", "values": "as above"}, {"step": "CH3N* → CH2N* + H*", "values": "as above"}, {"step": "CH2N* → HCN* + H*", "values": "as above"}, {"step": "HCN* → HCN(g)", "values": "as above"}, {"step": "CH2* → CH* + H*", "values": "as above"}, {"step": "CH* → C* + H*", "times": "1/2", "values": "as above"}, {"step": "CH* + C* → CHC*", "times": "1/2", "rev-vdW-DF2": [-0.6, 1.1, 1.7, 3.7, 5.1], "r²SCAN+rVV10": [-0.58, 1.15, 1.1, 3.3, 4.8], "optB88-vdW": [-0.62, 1.08, 1.9, 3.9, 5.3], "RPBE": [-0.8, 0.97, 3.1, 4.9, 6.1], "bonds_at_the_saddle": "C–C 2.33 Å", "log10_prefactor": 13.4}, {"step": "CHC* → C2* + H*", "times": "3/2", "values": "as above"}, {"step": "2 H* → H2*", "times": "9/2", "values": "as above"}, {"step": "H2* → H2(g)", "times": "9/2", "values": "as above"}]}, "by_thermodynamics": {"about": "Each reactant's most favourable overall reaction by itself or with the film, whatever its rate, among the calculated solids and this network's gases, by rev-vdW-DF2's free energy at 300 °C.", "Sc(Me-amd)3": {"reaction": "12 ScSi(s) + Sc(Me-amd)3(g) → 7 ScH2(s) + 6 ScN(s) + 12 SiC(s) + 13/2 H2(g)", "electronic energy, and free energy at 200, 300 and 400 °C with each gas at 1 bar, in eV": {"rev-vdW-DF2": [-19.26, -23.01, -23.17, -23.35], "r²SCAN+rVV10": [-21.31, -25.06, -25.21, -25.4], "optB88-vdW": [-21.29, -25.04, -25.2, -25.38], "RPBE": [-10.32, -14.07, -14.22, -14.41]}, "agreement": "The functionals agree on the sign at 300 °C, where they differ by up to 10.99 eV, or 50% of its mean size."}, "SiH4": {"reaction": "SiH4(g) → Si(s) + 2 H2(g)", "electronic energy, and free energy at 200, 300 and 400 °C with each gas at 1 bar, in eV": {"rev-vdW-DF2": [-0.24, -0.74, -0.84, -0.94], "r²SCAN+rVV10": [-0.18, -0.69, -0.78, -0.88], "optB88-vdW": [-0.2, -0.7, -0.8, -0.9], "RPBE": [0.0, -0.51, -0.6, -0.7]}, "agreement": "The functionals agree on the sign at 300 °C, where they differ by up to 0.24 eV, or 32% of its mean size."}, "H2": "none"}, "decomposition_in_the_gas": {"method": "Single points in Gaussian bases in our DFT code, on PBE0-D3(BJ) structures, for the single steps that a search with the learned potential OrbMol-v2 found likeliest. Saddles have transition-state theory's rates, and bonds that break without one a ceiling, from rejoining at every collision. The rates are for 10 Pa of the vapour in 100 Pa of N2, and are forward ones alone, so less is lost where the products rejoin. Surfaces, chains and routes of several steps aren't counted, and can be far faster. Against 5 measured rates of silanes' and aluminium alkyls' eliminations at high pressure, the rates were off by a mean factor of 18.1 in ωB97M-V, 19.8 in PBE0-D3(BJ) and 86.0 in r²SCAN-D4. As free-energy barriers, in ωB97M-V, 8 differences between them of over 0.2 eV (0.68 on average) were 29% off, and 100% had the right sign. So ωB97M-V missed our pass mark (tenfold, with differences under 50% off and 85% right in sign). No transition metal's rate was checked, nor the slowing at low pressure. These rates aren't in the simulation.", "Sc(Me-amd)3": {"fastest_at_400_°C": "Sc(Me-amd)3 → Sc(CH3NC(CH2)NCH3)(Me-amd) + HMe-amd", "log10 of a ceiling on the calculated channels' forward rate per second at 200, 300 and 400 °C": {"ωB97M-V": [-11.9, -6.5, -2.8], "PBE0-D3(BJ)": [-10.9, -5.7, -2.0], "r²SCAN-D4": [-10.8, -5.7, -2.0], "ωB97M(2)": [-12.3, -6.8, -3.0]}}, "SiH4": {"fastest_at_400_°C": "SiH4 → SiH2 + H2", "doubts": ["This molecule is one of the check's. At 837 °C and high pressure, ωB97M-V's rate for single molecules is 7.4 times too slow."], "log10 of the calculated channels' forward rate per second at 200, 300 and 400 °C": {"ωB97M-V": [-13.9, -9.4, -6.3], "PBE0-D3(BJ)": [-14.8, -10.2, -6.9], "r²SCAN-D4": [-15.2, -10.5, -7.2], "ωB97M(2)": [-14.9, -10.2, -7.0], "CCSD(T)": [-14.4, -9.8, -6.7]}}, "H2": {"fastest_at_400_°C": "H2 → 2 H", "log10 of a ceiling on the calculated channels' forward rate per second at 200, 300 and 400 °C": {"ωB97M-V": [-39.8, -31.6, -25.8], "PBE0-D3(BJ)": [-38.0, -30.1, -24.5], "r²SCAN-D4": [-39.4, -31.3, -25.6], "ωB97M(2)": [-39.8, -31.6, -25.8], "CCSD(T)": [-40.2, -31.9, -26.1]}}}}, "simulated_growth": {"about": "Simulated every 25 °C. Growth is the metal's atoms a nm² in the last cycle, and counts from 0.15. It's unlimited, as in chemical vapour deposition, if it's over 30 or if a dose of the precursor by itself still deposits over a quarter as much after 200 to 1,900 s of it, on the shared steps, which lack any traps or routes that this cycle's add. That deposit may then still be changing, by tenfold or more. What one reactant deposits otherwise is named at about that share, and etching is a net loss of the metal. Such rates assume an endless supply of gas. Self-limited growth needn't be saturated, since the cycle may clear the residues that stop a reactant by itself. A window is where growth is self-limited, the metal's share of the deposit is within 9 at.% of the film's, the precursor doesn't go on depositing with its residues, and no foreign solid is named. One is named only if it's favoured at the end of every dose (in unlimited growth, of the precursor's), among the elements and the incomplete set of compounds, nearly all binary, that were calculated. The face also has to hold over one atom a nm² of each of its foreign elements, even if only in whole ligands, so a solid may be favoured within a window too. Of several, the one that gains most for each of its atoms is named, though another may be more stable. All four functionals put every checked deposition from a halide, a carbonyl or RuO4 too far uphill, by about half of its enthalpy's mean size, so a lack of growth, or etching, may be false even where they agree.", "doubt": "The precursor's carbon has no sink in the model's main runs, so any that stays shuts the face, and limits the growth by assumption. A lack of deposition by the precursor alone, or a window's upper end, is therefore no sign that it's stable. In the other limit, if its carbon can also become graphite with no barrier, which may be too easy, the precursor alone first goes on depositing at 475 °C in rev-vdW-DF2. Only bare C atoms and chains become graphite, so any other fragments can jam the face, and delay that by over 100 K. Near or below the simulated amounts of N*, DFT's layers rebuild the face or react, so their saturation is unsure, and a real face may go on reacting.", "rev-vdW-DF2": {"outcomes": {"50 to 425 °C": "no growth of ScSi, with solid SiC favoured", "450 to 650 °C": "self-limited growth, with solid SiC favoured"}, "°C": [100, 150, 200, 250, 300, 350, 400], "Sc in a cycle": [0, 0, 0, 0, 0, 0, 0.026], "Si in a cycle": [0, 0, 0, 0, 0, 0, 0.026], "Sc from the precursor alone, with no sink for its carbon": [0, 0, 0, 0, 0, 0, 0.0056], "Sc from the precursor alone, if its residues can form solids, and its carbon graphite, with no barrier": [0, 0, 0, 0, 0, 0, 0.0086], "C left in broken ligands by its first dose": [4.5, 4.1, 4.6, 7.5, 7.5, 7.5, 7.0], "at_400_°C_where_the_cycles_give_no_growth": {"left_on_each_nm2": {"Si*": 20, "N*": 6.0, "Sc(CH3NC(CH3)NCH2)(Me-amd)*": 0.81}}}, "r²SCAN+rVV10": {"outcomes": {"50 to 400 °C": "no growth of ScSi, with solid SiC favoured", "425 to 500 °C": "no growth of ScSi, with solid Si3N4 favoured", "525 °C": "self-limited growth, with solid Si3N4 favoured", "550 to 650 °C": "self-limited growth, with solid SiC favoured"}, "°C": [100, 150, 200, 250, 300, 350, 400], "Sc in a cycle": [0, 0, 0, 0, 0, 0, 0.013], "Si in a cycle": [0, 0, 0, 0, 0, 0, 0.013], "Sc from the precursor alone, with no sink for its carbon": [0, 0, 0, 0, 0, 0, 0], "Sc from the precursor alone, if its residues can form solids, and its carbon graphite, with no barrier": [0, 0, 0, 0, 0, 0, 0], "still_changing_in_the_last_cycle": "425 °C", "C left in broken ligands by its first dose": [4.4, 4.0, 4.1, 4.7, 7.5, 7.5, 7.4], "at_400_°C_where_the_cycles_give_no_growth": {"left_on_each_nm2": {"Si*": 19, "N*": 7.7, "Sc(CH3NC(CH3)NCH2)(Me-amd)*": 0.63}, "most_limiting_step": "The face is still slowly filling with N, of which the doses remove less than they bring."}}, "optB88-vdW": {"outcomes": {"50 to 450 °C": "no growth of ScSi, with solid SiC favoured", "475 to 650 °C": "self-limited growth, with solid SiC favoured"}, "°C": [100, 150, 200, 250, 300, 350, 400], "Sc in a cycle": [0, 0, 0, 0, 0, 0, 0.019], "Si in a cycle": [0, 0, 0, 0, 0, 0, 0.019], "Sc from the precursor alone, with no sink for its carbon": [0, 0, 0, 0, 0, 0, 0.0074], "Sc from the precursor alone, if its residues can form solids, and its carbon graphite, with no barrier": [0, 0, 0, 0, 0, 0, 0.013], "still_changing_in_the_last_cycle": "400 °C", "C left in broken ligands by its first dose": [4.6, 4.1, 5.2, 7.5, 7.5, 7.4, 6.8], "at_400_°C_where_the_cycles_give_no_growth": {"left_on_each_nm2": {"Si*": 19, "N*": 9.9, "Sc(CH3NC(CH3)NCH2)(Me-amd)*": 0.39}, "most_limiting_step": "The face is still slowly filling with N, of which the doses remove less than they bring."}}, "RPBE": {"outcomes": {"50 to 650 °C": "no growth of ScSi"}, "°C": [100, 150, 200, 250, 300, 350, 400], "Sc in a cycle": [0, 0, 0, 0, 0, 0, 0], "Si in a cycle": [0, 0, 0, 0, 0, 0, 0], "Sc from the precursor alone, with no sink for its carbon": [0, 0, 0, 0, 0, 0, 0], "Sc from the precursor alone, if its residues can form solids, and its carbon graphite, with no barrier": [0, 0, 0, 0, 0, 0, 0], "C left in broken ligands by its first dose": [0, 0, 0, 0, 0, 0, 0], "at_400_°C_where_the_cycles_give_no_growth": {"left_on_each_nm2": {"Si*": 18}, "most_limiting_step": "Sc(Me-amd)3* → Sc(CH3NC(CH3)NCH2)(Me-amd)2* + H*, in the dose and purge of Sc(Me-amd)3. Its barrier on the bare face is 1.17 eV. Made ten times faster both ways, it raises the growth a few cycles later from 2.3e-06 to 8.9e-06, the most of 36 tried that pile up no residue. Over the last 20 of 200 more cycles the mean growth is 1.7e-05 with that haste, and 2.3e-06 without."}}, "rev-vdW-DF2, if every adsorbate crowds every other": {"50 to 125 °C": "no growth of ScSi, with solid SiC favoured", "150 to 250 °C": "no growth of ScSi", "275 to 300 °C": "no growth of ScSi, with solid SiC favoured", "325 to 375 °C": "no growth of ScSi, with solid Si3N4 favoured", "400 to 650 °C": "no growth of ScSi"}}, "one_simulated_cycle": {"about": "Cycle 47 of rev-vdW-DF2's simulation at 450 °C, on each nm². Only the largest amounts are given.", "doses": [{"dose": "Sc(Me-amd)3", "gases_given_off_less_taken_up": {"H2(g)": 1.3, "HCN(g)": 0.55, "Sc(Me-amd)3(g)": -0.24, "N2(g)": 0.089, "C2H2(g)": 0.014}, "left_after_its_purge": {"Si*": 20, "N*": 5.4, "C2*": 0.83, "Sc(CH3NC(CH3)NCH2)(Me-amd)*": 0.7, "C*": 0.085, "CN*": 0.051}, "change_in_solids": {"ScSi(s)": 0.052}}, {"dose": "SiH4", "gases_given_off_less_taken_up": {"H2(g)": 1.2, "SiH4(g)": -0.24, "HCN(g)": 0.22, "N2(g)": 0.16, "C2H2(g)": 0.012}, "left_after_its_purge": {"Si*": 20, "N*": 5.2, "C2*": 1.1, "Sc(CH3NC(CH3)NCH2)(Me-amd)*": 0.6, "CN*": 0.1, "C*": 0.087}, "change_in_solids": {"ScSi(s)": 0.1}}, {"dose": "H2", "gases_given_off_less_taken_up": {"C2H2(g)": 0.89, "H2(g)": -0.47, "CH4(g)": 0.084, "C2H4(g)": 0.062, "HCN(g)": 0.058, "N2(g)": 0.054}, "left_after_its_purge": {"Si*": 20, "N*": 5.3, "Sc(CH3NC(CH3)NCH2)(Me-amd)*": 0.52, "C2*": 0.41, "CN*": 0.17}, "change_in_solids": {"ScSi(s)": 0.086}}]}, "simulated_window_up_to_400_°C": {"rev-vdW-DF2": "none", "r²SCAN+rVV10": "none", "optB88-vdW": "none", "RPBE": "none", "agreement": "No functional has one.", "rev-vdW-DF2, if every adsorbate crowds every other": "none"}}